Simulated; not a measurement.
{"formula": "NiPd3Se4", "space_group": "P4_2/m", "property": "Bader charges", "method": {"name": "r²SCAN, with Bader's analysis of the density", "program": "our DFT code", "known_error": "In our tests on over 100 crystals, our DFT code's and VASP's mean charges of an element differed by 0.01 e in the median, and by about 0.3 e at most, in perchlorates, where our DFT code's match a calculation with all the electrons."}, "notes": ["A Bader charge is not an oxidation state: in a salt it's usually smaller, and in an alloy it also counts how the atoms share the space.", "Our own script averages the atoms' charges, and gives any maximum of the density on a bond between two like atoms of a non-metal or metalloid to those atoms.", "Electrons between the atoms, as in an electride, count as an atom's unless the density has a maximum there."], "caution": "The crystal's structure or ground state is in some doubt; see the notes after the results.", "structure": {"cell": {"a": 6.717, "c": 6.877}, "sites": [["Ni", "2c", 0, 0.5, 0], ["Pd", "2e", 0, 0, 0.25], ["Pd", "4j", 0.4596, 0.261, 0], ["Se", "8k", 0.181, 0.3195, 0.2244]], "relaxed_in": "r²SCAN", "starting_structure": "a calculated one, made by putting other elements into a structure from the Materials Project or the Crystallography Open Database and relaxing it with the learned potential PET-OMat"}, "values": {"mean_charges_e": {"Ni": 0.43, "Pd": 0.2, "Se": -0.26}, "mean_basin_volumes_Å3": {"Ni": 13.5, "Pd": 19.2, "Se": 21.0}}, "ground_state": {"method": "r²SCAN", "program": "our DFT code", "energy_above_hull_meV_per_atom": 5, "magnetic_order": "none"}, "notes_on_the_results": {"notes": ["The remaining notes are on the crystal's structure and ground state.", "The ground state's bands, in r²SCAN, touch or overlap only slightly, and that functional can close a real gap."]}, "run_times": {"this_property": ["Our DFT code, r²SCAN single point with Bader charges (16 atoms, 288 k-points): 41 s on 16 vCPUs (Intel Xeon)."]}}